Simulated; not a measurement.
{"formula": "Bi2GeTe4", "space_group": "R-3m", "property": "Seebeck coefficient against doping and temperature", "of": {"carriers": "holes"}, "method": {"name": "Boltzmann equation at a constant relaxation time, on HSE06's bands with spin–orbit coupling, as our own script fitted them to its levels and r²SCAN's", "program": "The DFT code and BoltzTraP2 26.3.1", "known_error": "In our tests on five undoped semimetals at 300 K, it had the wrong sign in two, and missed the measured coefficients by 8 to 79 μV/K, while it gave another, Fe₂VAl, a false gap of about 1 eV. In our tests on 16 doped crystals with gaps under 1 eV in r²SCAN, it missed 66 measured coefficients by 20 μV/K in the median, and nine in ten by under 70."}, "notes": ["BoltzTraP2 interpolated the bands from 303 k-points that symmetry leaves distinct, and misses further points near the edges by about 3 meV.", "Each mass is that of one parabolic band with as many holes and the same conductivity or Seebeck coefficient. Those are of the holes alone, and count the undoped crystal's own among them.", "The values without an axis are for grains of all orientations side by side.", "While one sign of carrier conducts, the coefficient depends on how the relaxation time changes with energy, and not on its length. The second set of values has scattering in proportion to the density of states, which in doped crystals missed measurements by more, nearly always falling short, and sometimes had the wrong sign.", "Doping only moves the Fermi level in the static crystal's bands, which is crude at 10²¹ per cm³. Phonon drag and polarons are left out, and whether the crystal can be so doped or so heated isn't calculated.", "The remaining notes are on the crystal's structure and ground state.", "Without spin–orbit coupling, the gap in r²SCAN+rVV10 of a compound of Pb, Bi or Po can be far wider than the real one, as it is in PbTe and Bi₂Te₃.", "With spin–orbit coupling a gap in r²SCAN+rVV10 is usually too narrow, so it needn't be nearer the real one than the gap without."], "caution": "Some of these results are doubtful; see the notes after them.", "structure": {"cell": {"a": 4.335, "c": 41.924}, "sites": [["Bi", "6c", 0, 0, 0.4225], ["Ge", "3a", 0, 0, 0], ["Te", "6c", 0, 0, 0.1308], ["Te", "6c", 0, 0, 0.294]], "relaxed_in": "r²SCAN+rVV10", "starting_structure": "a calculated one from the Materials Project"}, "values": {"net_doping_per_cm3": [1e+18, 1e+19, 1e+20, 1e+21], "seebeck_coefficient_microvolt_per_K": {"300 K": [219, 191, 117, 40], "600 K": [68, 215, 195, 74], "900 K": [64, 112, 229, 113]}, "seebeck_coefficient_with_scattering_by_density_of_states_microvolt_per_K": {"300 K": [36, 45, 18, 0], "600 K": [-55, -14, 38, 2], "900 K": [-41, -37, 17, 12]}, "seebeck_coefficient_by_axis_microvolt_per_K": {"a": {"300 K": [216, 184, 107, 34], "600 K": [46, 194, 181, 67], "900 K": [34, 80, 211, 104]}, "c": {"300 K": [332, 373, 180, 54], "600 K": [328, 400, 264, 95], "900 K": [310, 334, 306, 136]}}, "conductivity_over_relaxation_time_1e18_per_ohm_m_s": {"300 K": [0.23, 1.4, 11, 63], "600 K": [1.2, 1.5, 9.1, 56], "900 K": [3.2, 3.3, 7.8, 49]}, "conductivity_over_relaxation_time_by_axis_1e18_per_ohm_m_s": {"a": {"300 K": [0.34, 2.0, 14, 69], "600 K": [1.6, 2.1, 11, 61], "900 K": [4.3, 4.4, 9.5, 54]}, "c": {"300 K": [0.022, 0.17, 4.3, 51], "600 K": [0.27, 0.49, 4.5, 45], "900 K": [1.1, 1.2, 4.5, 40]}}, "undoped_seebeck_coefficient_microvolt_per_K": {"300 K": -28, "600 K": 44, "900 K": 59}, "undoped_seebeck_coefficient_with_scattering_by_density_of_states_microvolt_per_K": {"300 K": -102, "600 K": -57, "900 K": -41}, "undoped_seebeck_coefficient_by_axis_microvolt_per_K": {"a": {"300 K": -29, "600 K": 23, "900 K": 28}, "c": {"300 K": 3, "600 K": 307, "900 K": 306}}, "undoped_conductivity_over_relaxation_time_1e18_per_ohm_m_s": {"300 K": 0.17, "600 K": 1.2, "900 K": 3.2}, "undoped_conductivity_over_relaxation_time_by_axis_1e18_per_ohm_m_s": {"a": {"300 K": 0.24, "600 K": 1.6, "900 K": 4.3}, "c": {"300 K": 0.016, "600 K": 0.25, "900 K": 1.0}}, "undoped_carriers_of_each_sign_per_cm3": {"300 K": 3.6e+17, "600 K": 5e+18, "900 K": 2e+19}, "fermi_level_below_the_valence_band_top_eV": {"300 K": [-0.02, 0.05, 0.16, 0.33], "600 K": [-0.06, -0.02, 0.11, 0.32], "900 K": [-0.09, -0.07, 0.05, 0.29]}, "conductivity_mass_in_electron_masses": {"300 K": [0.16, 0.2, 0.26, 0.45], "600 K": [0.26, 0.27, 0.31, 0.5], "900 K": [0.36, 0.37, 0.39, 0.57]}, "seebeck_mass_in_electron_masses": {"300 K": [0.3, 0.42, 0.94, 1.3], "600 K": [0.74, 0.78, 1.0, 1.3], "900 K": [1.1, 1.1, 1.1, 1.4]}, "highest_power_factor_over_relaxation_time_1e10_W_per_m_K2_s": {"300 K": 16, "600 K": 42, "900 K": 67}, "doping_at_that_power_factor_per_cm3": {"300 K": 2e+20, "600 K": 3e+20, "900 K": 5e+20}, "seebeck_coefficient_at_that_power_factor_microvolt_per_K": {"300 K": 94, "600 K": 134, "900 K": 148}, "with_a_coefficient_of_at_least_100_microvolt_per_K": {"highest_power_factor_over_relaxation_time_1e10_W_per_m_K2_s": {"300 K": 16}, "doping_at_that_power_factor_per_cm3": {"300 K": 2e+20}, "seebeck_coefficient_at_that_power_factor_microvolt_per_K": {"300 K": 101}}, "gap_of_these_bands_eV": 0.07}, "ground_state": {"method": "r²SCAN+rVV10", "program": "dft", "energy_above_hull_meV_per_atom": 22, "magnetic_order": "none"}, "notes_on_the_results": {"notes": ["The bands are r²SCAN's, corrected by a fit to HSE06's own levels at 38 k-points. Near the edges the fit misses a point that is left out of it by about 7 meV, on average.", "The bands have a gap of 0.07 eV, against a gap of 0.03 eV in r²SCAN with spin–orbit coupling. A narrow gap or an overlap can change much with the method, and these results with it. HSE06 was made self-consistent on a thin k-mesh, which can widen a narrow gap by about 0.05 eV.", "Within 0.3 eV of their top, the valence bands have maxima at the zone-boundary point k = (0, 0, 1.5) (one valley), at a point near k = (0.18, 0, 0.93) (6 valleys, 0.13 eV lower) and at a point near k = (0.1, 0.17, 0.25) (6 valleys, 0.29 eV lower). Here k is in the reciprocal axes of the conventional cell. Valleys with a barrier of under 15 meV between them count as one.", "The undoped crystal's own electrons and holes change the coefficient by 10 μV/K or more up to 10¹⁸ per cm³ at 300 K, up to 10¹⁹ at 600 K and up to 10²⁰ at 900 K, and the second set's often at heavier doping and lower temperature too. Those values hang on the gap, and on giving electrons and holes the same relaxation time.", "The undoped values hang on the gap, and the coefficient above all on the assumption that electrons and holes have the same relaxation time. At 600 and 900 K the two sets disagree even in its sign, so the bands alone don't settle it.", "The highest power factor is sought among the dopings of 10¹⁷ to 10²¹ per cm³ that give the coefficient the carriers' own sign, and leave the Fermi level within 0.5 eV of the gap. At 300 K its coefficient is under 100 μV/K in size, so the carriers' own conduction of heat would leave a poor thermoelectric."]}, "run_times": {"this_property": ["r²SCAN single point, 2 runs (7 atoms): 5 s (49 k-points) and 5 s (196 k-points) on 4 vCPUs.", "r²SCAN single point with band energies, 3 runs (7 atoms, 49 k-points): from 6 s (bands at 24 k-points) to 15 s (bands at 58 k-points) on 4 vCPUs (AMD EPYC), summing to 35 s.", "r²SCAN+SOC single point with band energies, 6 runs (7 atoms, 49 k-points): from 21 s (bands at 24 k-points) to 48 s (bands at 74 k-points) on 16 vCPUs (AMD EPYC), summing to 3.7 min.", "r²SCAN+SOC single point with band energies, 2 runs (7 atoms, 49 k-points): 19 s (bands at 4 k-points) and 26 s (bands at 9 k-points) on 4 vCPUs (AMD EPYC).", "Gaussian-process model of a hybrid's correction to the bands, 3 runs: 2 to 3 s each on 4 vCPUs (AMD EPYC), summing to 7 s.", "HSE06+SOC single point with band energies, 2 runs (7 atoms, 16 k-points, light settings): 4.1 min (bands at 15 k-points) and 5.3 min (bands at 19 k-points) on 16 vCPUs (AMD EPYC).", "BoltzTraP2, band interpolation and Boltzmann transport (7 atoms, 7 bands, 303 irreducible k-points): 11 s on 4 vCPUs (AMD EPYC).", "BoltzTraP2, band interpolation and search for valleys (7 atoms, 7 bands, 303 irreducible k-points): 10 s on 4 vCPUs (AMD EPYC).", "Together these used 3.6 vCPU-hours."]}}